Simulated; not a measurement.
{"formula": "Ce12Re5C15", "space_group": "P-62m", "property": "a calculation that gave no result", "of": {"calculation": "small strains"}, "method": {"name": "small strains, for the crystal as relaxed in r²SCAN", "program": "The DFT code for the ground state"}, "notes": ["The remaining notes are on the crystal's structure and ground state.", "r²SCAN leaves the 4f electron of trivalent Ce at the Fermi level, which can make an insulator a metal. A partly filled 4f shell has several states in r²SCAN, and a calculation can end in one that is up to 0.1 eV per atom above the lowest.", "r²SCAN can give a metal moments that are too large, or that the real one lacks, and can choose the wrong order."], "caution": "The crystal's structure or ground state is in some doubt; see the notes after the results.", "structure": {"cell": {"a": 10.914, "c": 5.286}, "sites": [["Ce", "3f", 0.2077, 0, 0], ["Ce", "3f", 0.5791, 0, 0], ["Ce", "6k", 0.1872, 0.4606, 0.5], ["Re", "2c", "1/3", "2/3", 0], ["Re", "3g", 0.8502, 0, 0.5], ["C", "3g", 0.2123, 0, 0.5], ["C", "3g", 0.55, 0, 0.5], ["C", "3g", 0.6739, 0, 0.5], ["C", "6j", 0.1862, 0.4716, 0]], "relaxed_in": "r²SCAN", "starting_structure": "a calculated one from the Materials Project"}, "ground_state": {"method": "r²SCAN", "program": "dft", "energy_above_hull_meV_per_atom": 0, "magnetic_order": "ferromagnetic", "kind_of_order_is_decided_in_this_method": false}, "notes_on_the_results": {"notes": ["A strained cell's electrons did not reach self-consistency.", "The remaining notes are on the crystal's structure and ground state.", "The magnetic order is undecided, since the lowest states are too close to rank with confidence.", "Spin–orbit coupling takes the ground state's density of states at the Fermi level from 0.68 to 0.87 per eV per atom. So large a change may come from a sharp peak, and is then unreliable."]}, "run_times": {"this_calculation": ["r²SCAN relaxation in a fixed cell for the elastic constants, with its SCF unconverged (32 atoms, 637 k-points, spin-polarised): 19 min on 16 vCPUs (AMD EPYC).", "r²SCAN relaxation in a fixed cell for the elastic constants, with its SCF unconverged, 4 runs (32 atoms, 637 k-points, spin-polarised): from 33 min to 3.9 h (1 step) on 32 vCPUs, summing to 7.3 h.", "r²SCAN relaxation in a fixed cell for the elastic constants, 2 runs (32 atoms, 637 k-points, spin-polarised): 33 min (7 steps) and 49 min (6 steps) on 16 vCPUs.", "Together these used 260 vCPU-hours."]}}